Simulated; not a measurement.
{"formula": "NbMn4Ga", "space_group": "F-43m", "property": "electric field gradients and quadrupole couplings", "method": {"name": "r²SCAN", "program": "dft", "known_error": "In our tests on 74 crystals, none a known magnet or with a U, 83 quadrupole couplings lay typically 10% from the measured ones, but small ones can be far off, and in four salts with nearly degenerate d orbitals Fe's Mössbauer splittings were mostly 1.6 to 3 times too large."}, "notes": ["The gradients are for atoms at rest. Vzz is the tensor's principal value of largest size. A coupling is the size of eQVzz/h, for the isotope's tabulated quadrupole moment Q (Stone, IAEA, INDC(NDS)-0833, 2021).", "The gradients are those of the magnetic state, whose order, uneven filling of the orbitals or slight distortion can give a site a gradient or an asymmetry that the structure's symmetry forbids. Where it makes a site's atoms differ, the largest is given. An NQR line leaves out the hyperfine field of that order, which would split it.", "The remaining notes are on the crystal's structure and ground state.", "r²SCAN can give a metal moments that are too large, or that the real one lacks, and can choose the wrong order."], "caution": "Some of these results are doubtful; see the notes after them.", "values": {"sites": {"Nb": {"Vzz_1e21_V_per_m2": -2.61, "asymmetry": 0.0, "isotope": "93Nb", "quadrupole_coupling_size_MHz": 20.2, "highest_NQR_line_MHz": 3.36}, "Mn": {"Vzz_1e21_V_per_m2": -3.88, "asymmetry": 0.73, "Vzz_axis": "at 46° to its shortest bond (to Mn)", "isotope": "55Mn", "quadrupole_coupling_size_MHz": 31.0, "highest_NQR_line_MHz": 8.57}, "Ga": {"Vzz_1e21_V_per_m2": -1.01, "asymmetry": 0.0, "isotope": "69Ga", "quadrupole_coupling_size_MHz": 4.18, "highest_NQR_line_MHz": 2.09}}}, "structure": {"cell": {"a": 6.862}, "sites": [["Nb", "4a", 0, 0, 0], ["Mn", "16e", 0.6236, 0.6236, 0.6236], ["Ga", "4c", 0.25, 0.25, 0.25]], "relaxed_in": "r²SCAN", "starting_structure": "a calculated one from the Alexandria database"}, "ground_state": {"method": "r²SCAN", "program": "dft", "energy_above_hull_meV_per_atom": 163, "magnetic_order": "antiferromagnetic"}, "notes_on_the_results": {"notes": ["By Löwdin's projections, Mn's d orbitals hold 5.86 electrons, and dxy + dx²−y² − (dxz + dyz)/2 − dz² is −0.12, with z along the axis of Vzz. These counts move charge from anions to cations, so they compare only between sites with like neighbours, and to about 0.03 electron. A positive imbalance makes Vzz more positive, but uneven p orbitals, which aren't counted, often outweigh it.", "At Nb and Ga, a coarser mesh of k-points may change the gradient by up to a quarter, or by 0.04 × 10²¹ V/m² where it is small.", "The remaining notes are on the crystal's structure and ground state.", "In its magnetic order, a distortion strains the crystal by up to 0.5% and shifts atoms by up to 0.04 Å, which is averaged out in the structure that is given."]}, "run_times": {"this_property": ["r²SCAN single point with electric field gradients, 2 runs (12 atoms, spin-polarised): 25 s (490 k-points) and 58 s (1,210 k-points) on 16 vCPUs (AMD EPYC).", "r²SCAN single point (12 atoms, 490 k-points, spin-polarised): 46 s on 16 vCPUs (AMD EPYC).", "Together these used 34 vCPU-minutes."]}}